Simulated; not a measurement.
{"formula": "Tl2NiSnO6", "space_group": "C2", "property": "magnetic ordering temperature, exchange couplings and magnons", "method": {"name": "r²SCAN+U (U = 2.4 eV on Ni) fit to collinear orders' energies, with a classical Monte Carlo", "program": "The DFT code and UppASD 6.0.2", "known_error": "On oxides and fluorides with a U it was mostly too low, and came within a quarter of the measured ordering temperature for 7 of 9 in our first test but only 1 of 11 in a second, where it gave 0.1 to 2 times the measured one, and it was far too high for a ferromagnetic iodide."}, "notes": ["These values belong to the calculated collinear order, which may well not be the real one, and another order would have others.", "The couplings are from the energies of collinear orders, with the relaxed crystal held. 20 runs were made, in cells of up to 40 atoms. The k-meshes have 36 to 90 points.", "The Curie–Weiss temperature is much rougher than an ordering temperature, and can have the wrong sign where couplings compete.", "A coupling's neighbours are the number of such pairs that an atom of its first site has, on average.", "With the same couplings, quantum spins S would have mean-field and Curie–Weiss temperatures (S + 1)/S times as large as these classical ones.", "With a U the couplings and magnons may still be too strong. Classical spins order too low, which can hide that in the temperature.", "The values leave out spin–orbit coupling.", "The remaining notes are on the crystal's structure and ground state.", "In our tests on oxides of divalent Mn or Ni, the gap in r²SCAN with a U was mostly too narrow, by up to 1.8 eV.", "r²SCAN+U can choose the wrong magnetic order, or give one to a crystal that really has none."], "caution": "Some of these results are doubtful; see the notes after them.", "structure": {"cell": {"a": 9.671, "b": 5.601, "c": 5.385, "beta": 122.9}, "sites": [["Tl", "4c", 0.2499, 0, 0.2201], ["Ni", "2a", 0, 0.4874, 0], ["Sn", "2b", 0, 0.987, 0.5], ["O", "4c", 0.0759, 0.2402, 0.8231], ["O", "4c", 0.0764, 0.7378, 0.8302], ["O", "4c", 0.2435, 0.9675, 0.6034]], "relaxed_in": "r²SCAN+U (U = 2.4 eV on Ni)", "starting_structure": "a calculated one from the Alexandria database"}, "values": {"neel_temperature_K": null, "mean_field_temperature_K": null, "curie_weiss_temperature_K": -21, "model_keeps_the_order": null, "magnon_bandwidth_meV": null, "mean_spins_with_what_they_induce_μB": {"Ni": 2.0}, "chief_couplings": [{"pair": "Ni–Ni", "distance_Å": 5.59, "neighbours": 2, "spins": "opposed", "J_meV": -2.27}, {"pair": "Ni–Ni", "distance_Å": 5.59, "neighbours": 4, "spins": "half opposed", "J_meV": -0.44}, {"pair": "Ni–Ni", "distance_Å": 5.65, "neighbours": 4, "spins": "half opposed", "J_meV": 0.09}, {"pair": "Ni–Ni", "distance_Å": 7.77, "neighbours": 4, "spins": "parallel", "J_meV": 0.11}]}, "ground_state": {"method": "r²SCAN+U", "program": "dft", "energy_above_hull_meV_per_atom": 52, "magnetic_order": "antiferromagnetic"}, "notes_on_the_results": {"notes": ["They are fitted to E = −Σ J e·e over pairs of unit vectors, so a positive J favours parallel spins. There are 7 couplings, out to 9.4 Å, which take in those of longer bonds. Of the couplings, 3 are too small to tell from none, and taken as none. The fit misses the energies by 0.16 meV per spin, where those energies span 6.1 meV per spin. So large a misfit could hide weak couplings that matter, so the results are rough.", "All of one atom's couplings add up to: Ni +4.98 meV. In such a sum each counts as positive where it favours this order. In the model, parallel spins lie 5.2 meV per spin above this order, with the structure held.", "Cooled in UppASD, the model ends in a spiral or canted state, 0.04 meV per spin below this order. That gain is 1.8% of the cooled state's energy. In that state the Ni–Ni pairs at 5.59 Å that are opposed in this order have a mean cosine of −0.49, and the Ni–Ni pairs at 5.59 Å that are parallel in this order have a mean cosine of −0.14. The gain is under twice what the fit misses its own energies by, so it doesn't show which state is really lower.", "In a classical Monte Carlo (UppASD) the cooled state orders at 6.7 K, against 20 K in mean field. Since that state isn't the collinear order that was calculated, neither of its temperatures is given as a value. In one direction the order has next to no stiffness, so the Monte Carlo's figure depends much on the shape of the sample that was simulated, and isn't given as a value."]}, "run_times": {"this_property": ["r²SCAN+U single point, 20 runs (spin-polarised): from 16 s (40 atoms, 36 k-points) to 91 s (40 atoms, 48 k-points) on 16 vCPUs, summing to 13 min.", "UppASD, classical Heisenberg Monte Carlo temperature scan with the model's ground state (2 spins and 14 couplings per cell, supercells of some thousands of spins): 53 s on 16 vCPUs (Intel Xeon).", "Together these used 3.6 vCPU-hours."]}}